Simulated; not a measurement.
{"formula": "Ag2Mg(SeO3)2", "space_group": "C2/m", "property": "refractive index and optical absorption", "method": {"name": "r²SCAN by independent particles, moved to HSE06's gap, without excitons, local fields, phonons or spin–orbit coupling", "program": "dft", "known_error": "In our tests on 54 crystals with direct gaps over 1.2 eV, it missed the refractive index measured below the gap by 3% on average, while Abbe numbers were about a quarter too high, and absorption near the edge was often only half the measured."}, "notes": ["Local fields, which are strong in a molecule or a molecular ion, would lower the index most along its bonds, and can halve the birefringence.", "The onsets share the error of HSE06's gap. In our tests on 80 compounds of Cu or Ag, HSE06 missed the measured gap by 0.35 eV on average, and was usually too narrow.", "The remaining notes are on the crystal's structure and ground state.", "r²SCAN puts Cu's and Ag's filled d levels too high, so such a compound's gap is typically 0.8 to 1.5 eV too narrow, and can close."], "values": {"refractive_index_at_long_wavelengths": 2.05, "electronic_permittivity": 4.21, "refractive_index_at_589_nm": 2.11, "refractive_index_at_589_nm_by_polarisation": {"at 25° from c": 1.98, "along b": 2.12, "at 48° from a": 2.23}, "birefringence_at_long_wavelengths": 0.231, "birefringence_at_589_nm": 0.253, "abbe_number": 24, "onset_of_direct_absorption_at_1_per_μm_eV": 3.67, "onset_above_band_gap_eV": 0.04, "onset_of_direct_absorption_at_10_per_μm_eV": 4.56, "direct_absorption_at_589_nm_per_μm": 0, "efficiency_of_an_ideal_solar_cell_0.5_μm_thick_by_direct_absorption_percent": 0.6}, "structure": {"cell": {"a": 8.417, "b": 5.568, "c": 6.634, "beta": 112.99}, "sites": [["Ag", "4i", 0.1791, 0, 0.6004], ["Mg", "2a", 0, 0, 0], ["Se", "4i", 0.4137, 0, 0.248], ["O", "4i", 0.2497, 0, 0.0043], ["O", "8j", 0.0478, 0.2628, 0.2495]], "relaxed_in": "r²SCAN", "starting_structure": "a calculated one from the Alexandria database"}, "ground_state": {"method": "r²SCAN", "program": "dft", "energy_above_hull_meV_per_atom": 78, "magnetic_order": "none"}, "notes_on_the_results": {"notes": ["Every transition is moved up by 0.98 eV, which makes the least direct gap 3.63 eV, as in HSE06. That is also its band gap.", "The transition across r²SCAN's least direct gap, at Γ, is weak: its Kane energy 2|p|²/m is 0.54 eV, as a mean over polarisations. The first transition at that point whose mean Kane energy is 1 eV or more lies 2.62 eV higher.", "Some polarisation reaches 1 per μm at 3.63 eV, and at 4.27 eV all of them do, a spread of 0.64 eV. The first polarisation lies nearly perpendicular to the ab plane and the last along b, 90° apart.", "Up to 11 eV, the mean ε₂, smoothed by 0.1 eV, has a peak of 5.6 at 6.6 eV."]}, "run_times": {"this_property": ["HSE06 single point with band energies (11 atoms, 75 k-points, bands at 5 k-points): 15 s on 16 vCPUs (AMD EPYC).", "r²SCAN single point with independent-particle optics (11 atoms, 144 k-points, 36-point k-mesh for the optics, 90 bands, k·p interpolation between the k-points): 35 s on 4 vCPUs (AMD EPYC).", "r²SCAN single point with independent-particle optics (11 atoms, 144 k-points, 1 k-point for the optics, 18 empty bands): 17 s on 4 vCPUs (AMD EPYC).", "Together these used 7.5 vCPU-minutes."]}}